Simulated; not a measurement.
{"formula": "Sc6BiSb2As3", "space_group": "C2/m", "property": "band gap", "method": {"name": "HSE06, without phonons or spin–orbit coupling, but for the values that name the coupling", "program": "dft", "known_error": "In our tests HSE06 closed several narrow gaps, of up to 0.3 eV, and an optical one of 0.75 eV. A zero can also be false where the real crystal has a lower symmetry."}, "structure": {"cell": {"a": 17.637, "b": 4.002, "c": 8.105, "beta": 104.35}, "sites": [["Sc", "4i", 0.1628, 0, 0.5943], ["Sc", "4i", 0.1733, 0, 0.0728], ["Sc", "4i", 0.4952, 0, 0.2665], ["Bi", "2a", 0, 0, 0], ["Sb", "4i", 0.3336, 0, 0.6672], ["As", "2c", 0, 0, 0.5], ["As", "4i", 0.3336, 0, 0.1673]], "relaxed_in": "r²SCAN", "starting_structure": "a calculated one from the Alexandria database"}, "values": {"band_gap_eV": 0.0, "band_gap_with_spin_orbit_eV": 0.0}, "ground_state": {"method": "r²SCAN", "program": "dft", "energy_above_hull_meV_per_atom": 25, "band_gap_eV": 0.0, "band_gap_with_spin_orbit_eV": 0.0, "magnetic_order": "none"}, "notes_on_the_results": {"notes": ["When HSE06 is made self-consistent with spin–orbit coupling, there is still no gap."]}, "run_times": {"this_property": ["HSE06 single point with band energies (12 atoms, 80 k-points, bands at 7 k-points): 33 s on 16 vCPUs (AMD EPYC).", "r²SCAN+SOC single point with band energies (12 atoms, 96 k-points, with a search for the band edges over many further k-points): 34 s on 16 vCPUs (AMD EPYC).", "HSE06+SOC single point with band energies (12 atoms, 80 k-points, bands at 2 k-points): 9.2 min on 32 vCPUs (Intel Xeon).", "Together these used 5.2 vCPU-hours."]}}